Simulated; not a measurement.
{"formula": "Hf3Fe2Rh", "space_group": "P4/mmm", "property": "electric field gradients and quadrupole couplings", "method": {"name": "r²SCAN", "program": "dft", "known_error": "In our tests on 74 crystals, none a known magnet or with a U, 83 quadrupole couplings lay typically 10% from the measured ones, but small ones can be far off, and in four salts with nearly degenerate d orbitals Fe's Mössbauer splittings were mostly 1.6 to 3 times too large."}, "notes": ["The gradients are for atoms at rest. Vzz is the tensor's principal value of largest size. A coupling is the size of eQVzz/h, for the isotope's tabulated quadrupole moment Q (Stone, IAEA, INDC(NDS)-0833, 2021). A site's number counts its element's sites in the structure's order.", "Spin–orbit coupling is left out, which can move the gradients at and beside Hf. In our tests it moved some heavy elements' by next to nothing, and Bi's in Bi₂Se₃ by over half.", "The gradients are those of the magnetic state, whose order, uneven filling of the orbitals or slight distortion can give a site a gradient or an asymmetry that the structure's symmetry forbids. Where it makes a site's atoms differ, the largest is given. An NQR line leaves out the hyperfine field of that order, which would split it.", "The remaining notes are on the crystal's structure and ground state.", "r²SCAN puts the magnetic metals Cr, Fe and Co too low in energy beside many of their compounds, so one that has been made can seem unstable, most of all where that element is among its competing phases.", "r²SCAN can give a metal moments that are too large, or that the real one lacks, and can choose the wrong order."], "caution": "Some of these results are doubtful; see the notes after them.", "values": {"sites": {"Hf1": {"Vzz_1e21_V_per_m2": -3.34, "asymmetry": 0.0, "Vzz_axis": "along c", "isotope": "177Hf", "quadrupole_coupling_size_MHz": 272, "highest_NQR_line_MHz": 58.3}, "Hf2": {"Vzz_1e21_V_per_m2": 0.88, "asymmetry": 0.0, "Vzz_axis": "along c", "isotope": "177Hf", "quadrupole_coupling_size_MHz": 71.9, "highest_NQR_line_MHz": 15.4}, "Fe": {"Vzz_1e21_V_per_m2": 1.18, "asymmetry": 0.0}, "Rh": {"Vzz_1e21_V_per_m2": -3.95, "asymmetry": 0.0}}}, "structure": {"cell": {"a": 3.175, "c": 9.603}, "sites": [["Hf", "1a", 0, 0, 0], ["Hf", "2g", 0, 0, 0.3234], ["Fe", "2h", 0.5, 0.5, 0.168], ["Rh", "1d", 0.5, 0.5, 0.5]], "relaxed_in": "r²SCAN", "starting_structure": "a calculated one from the Alexandria database"}, "ground_state": {"method": "r²SCAN", "program": "dft", "energy_above_hull_meV_per_atom": 32, "magnetic_order": "ferromagnetic"}, "notes_on_the_results": {"notes": ["At Fe and Rh, a coarser mesh of k-points may change the gradient by up to a quarter, or by 0.04 × 10²¹ V/m² where it is small."]}, "run_times": {"this_property": ["r²SCAN single point with electric field gradients, 2 runs (6 atoms, spin-polarised): 47 s (1,960 k-points) and 71 s (3,888 k-points) on 16 vCPUs (AMD EPYC)."]}}